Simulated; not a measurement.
{"material": "amorphous Sn₅₆Mg₂₃Zn₁₆W₅ oxide", "family": "amorphous oxide semiconductors", "design": {"base": "Sn", "second": "Mg", "second_percent": 23, "third": "Zn", "third_percent": 16, "fourth": "W", "fourth_percent": 5}, "nominal_atomic_percent": {"Mg": 8.65, "O": 62.41, "Sn": 21.05, "W": 1.88, "Zn": 6.02}, "method": "One cell of this glass, which learned potentials quenched from the melt and DFT then relaxed. One cell's values scatter about the glass's. Springs kept the hot anions from pairing. So fast a quench leaves more disorder than a real glass has, and the composition may really crystallise or unmix. VASP then calculated the cells in r²SCAN+rVV10 at one k-point, without spin. A cell counts as relaxed if no force is over 0.15 eV/Å. A learned potential proposes how the ions follow a strain or a field, and directions in which it slides are pinned. That can leave one cell's modulus a fifth too high. The moduli are Voigt's averages, an upper bound. Neighbours are counted within 1.32 times the cation's usual distance to its three nearest anions, and their means are over the cations. The mean bond length averages each kind of bond's median. The formation energy is from the elements' crystals and molecules, whose runs had their own cutoff and k-meshes, with no correction. The electrons' responses are plain r²SCAN's. ε∞ is from our DFT code, by perturbation theory on a 3×3×3 mesh, with the cells as VASP had relaxed them. The ions' part of κ is VASP's, with Born charges from a finite field at one k-point. The spectrum is VASP's, of independent electrons on a 3×3×3 mesh, with the empty bands raised by HSE06's shift. Tauc's line is fitted where α is 30,000 to 200,000 per cm, and no gap is given where it ends well below the cells' lowest transitions. The index is at 633 nm, from our DFT code's ε∞, with that spectrum's dispersion.", "check_against_measurements": {"summary": "Against measurements on dense films and bulk glasses of oxides and oxynitrides, this method's mean error, and its root-mean-square error in a change, were: density 1% low and 5% (45 cases); Young's modulus 18% low and 21% (29 cases); index 1% high and 3% (34 cases); dielectric constant κ 3% low and 37% (76 cases); Tauc gap 13% low and 23% (31 cases, and 1 with no value). Over amorphous materials of all sorts, they were 1% high and 2% for 50 bond lengths, and 1% high and 13% for 53 coordination numbers. No formation energy or thermal conductivity was compared. Those cases had ε∞ from VASP's finite field at one k-point, so the index and κ with our DFT code's ε∞ haven't been compared with measurements.", "properties": {"density": {"bar": "met", "least_change_taken_as_resolved": "12%"}, "Young's modulus": {"bar": "missed, with an error in a change of 21% (23% among films), against a bar of 11% and 64% for predicting no change", "least_change_taken_as_resolved": "26%"}, "refractive index": {"bar": "missed, with an error in a change of 4.1% among films, against a bar of 3.5% and 19% for predicting no change", "least_change_taken_as_resolved": "7%"}, "dielectric constant κ": {"bar": "missed, with an error in a change of 37% (45% among films), against a bar of 15% and 90% for predicting no change", "least_change_taken_as_resolved": "57%"}, "mean bond length": {"bar": "missed, with an error in a change of 2.7% among films, against a bar of 2% and 22% for predicting no change", "least_change_taken_as_resolved": "4%"}, "mean coordination number": {"bar": "missed, with an error in a change of 13% (15% among films), against a bar of 10% and 69% for predicting no change", "least_change_taken_as_resolved": "17%"}}}, "atoms_in_the_cell": {"Mg": 9, "O": 63, "Sn": 21, "W": 2, "Zn": 6}, "density_g_per_cm3": 5.984, "youngs_modulus_gpa": 117.832, "mean_coordination": 5.447, "mean_bond_length_angstrom": 2.049, "formation_energy_ev_per_atom": -1.998, "static_dielectric_constant": 13.962, "refractive_index": 2.032, "tauc_gap_ev": 3.196, "bulk_modulus_gpa": 115.614, "shear_modulus_gpa": 44.293, "electronic_dielectric_constant": 3.968, "hse06_gap_between_levels_at_gamma_ev": 2.954, "failures": [], "structure_from_the_learned_potential": {"cubic_cell_side_angstrom": 10.765, "positions_angstrom": {"Mg": [[4.048, 6.032, 9.313], [3.509, 0.274, 5.524], [3.395, 5.385, 4.828], [3.539, 7.842, 1.793], [2.495, 0.116, 2.373], [10.51, 9.745, 2.472], [7.164, 3.074, 1.538], [1.392, 5.241, 2.483], [8.5, 2.726, 6.466]], "O": [[9.901, 0.194, 4.088], [7.726, 4.046, 10.394], [6.998, 4.093, 6.089], [1.178, 2.971, 10.501], [1.57, 8.922, 9.83], [4.127, 9.721, 2.303], [10.228, 1.749, 7.017], [1.462, 3.21, 2.397], [7.093, 4.957, 2.192], [10.209, 5.554, 0.48], [5.027, 7.098, 2.896], [0.224, 7.256, 3.962], [2.958, 5.736, 6.914], [10.115, 8.745, 5.64], [3.463, 10.595, 7.433], [5.2, 6.306, 5.606], [1.396, 0.661, 9.094], [7.716, 1.993, 4.715], [9.044, 2.415, 2.042], [2.932, 1.178, 3.947], [1.41, 10.308, 5.839], [5.372, 1.046, 5.896], [10.186, 4.233, 8.509], [6.287, 9.251, 0.646], [9.819, 3.801, 5.524], [3.999, 3.51, 5.335], [0.011, 6.276, 6.442], [8.585, 6.19, 4.903], [4.115, 10.225, 10.306], [7.099, 9.854, 4.132], [9.697, 1.371, 9.855], [4.526, 6.8, 0.305], [10.1, 5.053, 2.99], [10.466, 6.87, 8.953], [2.785, 7.391, 4.656], [8.827, 10.403, 1.717], [1.38, 4.962, 4.559], [1.495, 9.436, 3.397], [4.939, 3.946, 0.344], [6.233, 10.256, 8.192], [0.72, 0.36, 1.259], [3.437, 4.89, 2.766], [8.641, 9.74, 9.758], [10.353, 8.635, 0.677], [8.098, 6.328, 7.955], [3.625, 1.593, 1.352], [6.228, 1.31, 10.17], [1.816, 6.953, 1.57], [5.422, 3.242, 3.115], [5.226, 4.809, 8.3], [7.963, 6.852, 0.116], [10.484, 9.695, 7.998], [7.388, 8.179, 6.25], [7.357, 2.386, 8.1], [1.81, 3.52, 7.71], [1.988, 8.123, 6.83], [8.532, 7.827, 2.582], [6.563, 1.222, 2.102], [4.531, 7.734, 8.416], [4.175, 2.471, 8.901], [4.697, 9.209, 5.486], [8.256, 0.117, 6.82], [2.098, 5.872, 9.589]], "Sn": [[8.95, 5.476, 9.559], [8.743, 5.978, 1.879], [8.162, 0.757, 3.225], [10.707, 10.28, 10.163], [7.902, 0.63, 8.89], [1.762, 9.749, 7.957], [6.096, 3.414, 9.387], [6.513, 10.062, 6.131], [4.664, 0.563, 8.772], [7.043, 6.074, 6.29], [3.404, 2.854, 3.087], [0.408, 2.415, 8.656], [5.225, 0.208, 1.094], [0.855, 7.132, 10.637], [1.126, 5.436, 7.889], [5.896, 2.818, 5.016], [0.088, 2.297, 1.294], [10.168, 10.762, 6.09], [3.964, 7.565, 6.55], [8.198, 8.783, 0.744], [5.17, 5.473, 1.754]], "W": [[10.371, 5.288, 4.866], [1.254, 8.392, 4.858]], "Zn": [[5.449, 8.799, 3.591], [3.728, 3.843, 7.275], [3.156, 2.84, 10.652], [5.173, 8.455, 10.043], [8.481, 8.194, 4.521], [9.517, 7.859, 7.449]]}}, "structure_relaxed_by_dft": {"cubic_cell_side_angstrom": 10.752, "positions_angstrom": {"Mg": [[4.043, 6.037, 9.296], [3.508, 0.268, 5.518], [3.399, 5.38, 4.813], [3.54, 7.83, 1.791], [2.49, 0.12, 2.357], [10.502, 9.762, 2.466], [7.097, 3.069, 1.562], [1.408, 5.224, 2.481], [8.499, 2.747, 6.464]], "O": [[9.884, 0.193, 4.087], [7.727, 4.042, 10.376], [6.992, 4.091, 6.09], [1.171, 2.979, 10.498], [1.577, 8.91, 9.834], [4.116, 9.706, 2.287], [10.202, 1.75, 7.023], [1.462, 3.189, 2.411], [7.083, 4.956, 2.187], [10.205, 5.531, 0.472], [5.024, 7.091, 2.898], [0.22, 7.237, 3.959], [2.95, 5.729, 6.898], [10.098, 8.732, 5.632], [3.448, 10.588, 7.426], [5.191, 6.294, 5.592], [1.396, 0.666, 9.086], [7.704, 1.977, 4.731], [9.005, 2.417, 2.042], [2.967, 1.159, 3.933], [1.412, 10.286, 5.822], [5.362, 1.051, 5.943], [10.167, 4.224, 8.495], [6.282, 9.249, 0.629], [9.827, 3.778, 5.489], [3.994, 3.501, 5.328], [10.746, 6.251, 6.445], [8.574, 6.167, 4.879], [4.102, 10.229, 10.279], [7.081, 9.858, 4.128], [9.679, 1.378, 9.855], [4.532, 6.797, 0.295], [10.104, 5.034, 2.969], [10.459, 6.868, 8.95], [2.787, 7.392, 4.642], [8.814, 10.395, 1.713], [1.395, 4.958, 4.549], [1.49, 9.427, 3.378], [4.956, 3.923, 0.358], [6.228, 10.222, 8.193], [0.713, 0.382, 1.261], [3.438, 4.88, 2.752], [8.636, 9.724, 9.752], [10.347, 8.626, 0.693], [8.09, 6.323, 7.939], [3.629, 1.595, 1.346], [6.235, 1.308, 10.163], [1.829, 6.929, 1.568], [5.434, 3.248, 3.124], [5.231, 4.818, 8.293], [7.959, 6.843, 0.105], [10.479, 9.693, 7.995], [7.363, 8.162, 6.226], [7.336, 2.373, 8.08], [1.815, 3.509, 7.717], [1.966, 8.115, 6.809], [8.494, 7.804, 2.574], [6.534, 1.213, 2.12], [4.498, 7.743, 8.396], [4.178, 2.475, 8.888], [4.686, 9.208, 5.479], [8.249, 0.093, 6.826], [2.1, 5.864, 9.583]], "Sn": [[8.94, 5.475, 9.542], [8.737, 5.957, 1.869], [8.146, 0.762, 3.222], [10.693, 10.276, 10.163], [7.895, 0.625, 8.886], [1.765, 9.73, 7.968], [6.095, 3.414, 9.377], [6.504, 10.046, 6.128], [4.669, 0.569, 8.745], [7.034, 6.073, 6.275], [3.416, 2.846, 3.081], [0.405, 2.417, 8.655], [5.217, 0.207, 1.08], [0.854, 7.123, 10.633], [1.126, 5.424, 7.884], [5.892, 2.807, 5.028], [0.067, 2.324, 1.3], [10.154, 0.001, 6.089], [3.95, 7.558, 6.525], [8.187, 8.769, 0.748], [5.169, 5.474, 1.748]], "W": [[10.368, 5.286, 4.851], [1.249, 8.39, 4.851]], "Zn": [[5.437, 8.802, 3.582], [3.726, 3.834, 7.265], [3.147, 2.835, 10.632], [5.168, 8.453, 10.016], [8.465, 8.185, 4.502], [9.507, 7.85, 7.441]]}}, "run_times": ["melt and quench on the learned potential PET-MAD-S 1.6, 6 runs (99 to 101 atoms): 2,623 to 4,063 s each on 16 vCPUs (AMD EPYC, Intel Xeon).", "r²SCAN response to a field in our DFT code, 4 runs (99 to 101 atoms): 29 to 33 s each on one H100."]}